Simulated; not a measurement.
{"material": "amorphous SiO₂/largely crystalline HfO₂ with an oxide layer of 75% Ge and 25% Sc", "family": "dipole layers between amorphous silica and largely crystalline hafnia", "design": {"dopant": "Ge", "codopant": "Sc", "share": 25}, "added_cations_1e14_per_cm2": {"Ge": 5.44, "Sc": 1.81}, "method": "Learned potentials made this structure. NEP89 quenched the two films, and PET-MAD relaxed them, and then, with every mass set to 25 u, melted the middle of the stack at 5000 K, held it at 3200 K for 4.5 ps, cooled it to 1400 K in 9 ps and then to 100 K, and relaxed it. r²SCAN at 500 eV (PAW, Γ point, dipole correction) then relaxed it for up to 12 steps, towards 0.12 eV/Å. Atoms tagged 0 stayed where the potentials put them, and those tagged 2 moved as one body. The undoped stacks' and crystalline oxides' values were calculated beforehand in the DFT code, with the same PAW files. A threshold shift is the vacuum step of a blank, which is the same stack with a layer of HfO₂, less this stack's.", "check_against_measurements": "This method missed its check: for six elements, differences between mean shifts were 0.32 V off, where 0.25 was allowed and predicting no change gives 0.44. That supports a large change's direction, and not its size. The other quantities are unchecked. No measured shift was compared for Ge. Measured with Sc alone, in other stacks: −0.05 V for a whole film of its oxide, with fixed charge taken out (Adachi et al., ECS Transactions 11(4), 157, 2007).", "limits": "There is no silicon channel, gate metal or fixed charge, and the layer was put at the interface by hand. The potentials have no explicit long-range electrostatics. PET-MAD's energies favour large dipoles more than r²SCAN's do, so it probably exaggerates differences between layers. The slab's free faces can set its gap. The melt's height is fixed by an assumed volume for each oxide, which the added thickness mostly repeats.", "note": "This is one small glass. Its step scatters from glass to glass by 0.6 to 1.2 V, depending on the layer, so only the mean of many is a prediction. A state's shares are as the DFT code divides it among the atoms, and another division would give other shares.", "zero_of_the_shifts": "The blank only adds HfO₂ to HfO₂, which should shift nothing, yet its vacuum step lies 0.26 ± 0.05 V from that of the stack with no layer, for an unknown cause. So the zero of these shifts is unsure by about that much, and those from the blank were mostly more negative than the measured ones. This layer's mean shift is negative from the blank and positive from the stack with no layer, so the calculation doesn't show which way it moves a threshold.", "threshold_shift_of_all_cells_V": {"mean": -0.176, "standard_error": 0.079, "cells": 125, "mean_from_the_stack_with_no_layer": 0.093}, "r2SCAN": {"vacuum_step_hafnia_less_silica_eV": -1.492, "slab_gap_eV": 4.089, "highest_filled_state_shares": {"O": 0.96, "Si": 0.03, "Hf": 0.0, "Ge": 0.01, "Sc": 0.01}, "lowest_empty_state_shares": {"O": 0.53, "Si": 0.01, "Hf": 0.31, "Ge": 0.14, "Sc": 0.02}, "threshold_shift_V": -0.183, "largest_force_left_eV_per_angstrom": 0.053, "dopants": {"Ge": {"effective_coordination_number": 4.13, "oxygen_bond_angstrom": 1.771, "share_of_its_oxygens_on_Si": 0.32, "share_of_its_oxygens_on_Hf": 0.59}, "Sc": {"effective_coordination_number": 3.94, "oxygen_bond_angstrom": 2.047, "share_of_its_oxygens_on_Si": 0.8, "share_of_its_oxygens_on_Hf": 0.4}}, "Si_O_Si_bridges": 40, "oxygens_on_one_Si": 16, "O_O_bonds": 0}, "structure_from_the_learned_potentials": {"cell_angstrom": [10.5, 10.5, 29.0], "elements": "O O O Si O O O Si Si Si O O O O Si O O O O O O O O O O Si Si O O O Si Si O Si O O Si O O O Si Si Si O Si O O Si O O O O O O O O Si O Si O O Si Si O Si O Si Si O Si O O O Hf O O Hf O O Hf O O O Hf O O Hf Hf Hf O O Hf Hf O O O Hf Hf O O O O O O O Hf O Hf Hf Hf O O O O O O O Hf O O Hf O O Hf O Hf O O O Hf Hf O Hf O O O O O O O O Hf Hf O O Ge O Ge Sc O O O O Sc O O Ge O O O O Ge O O Ge O Ge", "tags": "10011101101011011000001010011010111000100000101001110010001011000011011122122111111212222111221121222212211112121222111122112111111121211222212111111111111111111111111", "positions_angstrom": [[8.595, 9.952, 11.812], [8.244, 7.063, 5.22], [1.873, 1.411, 7.039], [4.049, 3.282, 16.625], [2.44, 6.269, 16.162], [1.942, 6.2, 10.287], [1.326, 9.439, 7.308], [8.394, 5.842, 11.158], [10.136, 2.754, 9.701], [7.905, 9.722, 8.516], [5.953, 3.444, 12.77], [9.821, 8.393, 6.498], [9.691, 6.742, 10.863], [4.29, 1.737, 17.116], [4.308, 3.884, 6.429], [2.988, 9.969, 12.279], [5.722, 2.868, 10.174], [9.495, 9.501, 8.845], [7.973, 9.884, 5.305], [5.726, 4.216, 5.705], [7.394, 2.097, 5.572], [3.8, 10.243, 7.534], [0.647, 0.2, 11.322], [7.485, 3.846, 7.622], [7.58, 5.711, 9.729], [7.238, 3.66, 6.009], [0.405, 1.994, 6.789], [0.946, 3.005, 10.556], [8.768, 4.468, 12.05], [1.698, 5.361, 7.775], [7.013, 10.036, 11.426], [2.68, 9.256, 8.156], [3.604, 4.188, 10.486], [1.819, 9.607, 11.237], [9.172, 1.718, 10.553], [7.784, 0.582, 7.635], [1.443, 4.853, 6.245], [3.001, 4.612, 5.734], [6.555, 1.05, 11.797], [8.394, 4.509, 5.23], [8.338, 4.94, 8.48], [3.43, 1.327, 7.429], [1.965, 6.646, 8.714], [0.536, 7.417, 8.772], [7.026, 6.499, 13.748], [4.382, 4.26, 8.033], [9.415, 4.178, 9.421], [0.031, 8.687, 7.901], [7.431, 8.528, 7.477], [2.409, 9.571, 9.731], [6.108, 9.098, 12.398], [5.546, 5.904, 13.881], [0.649, 3.451, 6.152], [0.347, 5.81, 5.442], [6.956, 9.719, 9.827], [4.195, 2.248, 6.342], [9.213, 5.822, 5.757], [9.158, 5.789, 7.384], [5.548, 2.309, 11.684], [9.852, 1.128, 5.908], [4.563, 8.329, 15.49], [3.368, 0.754, 13.194], [8.248, 0.815, 6.081], [3.086, 7.684, 8.096], [8.273, 8.459, 6.062], [10.147, 2.132, 8.184], [0.741, 6.726, 11.354], [4.356, 3.352, 9.392], [3.798, 1.894, 8.901], [9.665, 0.666, 11.67], [1.175, 8.223, 11.731], [7.467, 6.679, 12.218], [9.301, 1.132, 21.504], [5.378, 9.969, 22.205], [8.567, 2.436, 18.368], [4.104, 2.826, 23.402], [5.577, 6.289, 21.892], [9.237, 9.733, 19.549], [9.684, 7.991, 21.194], [3.001, 4.682, 19.502], [2.139, 1.242, 14.122], [10.182, 5.927, 19.942], [1.357, 9.918, 20.027], [2.997, 7.852, 23.149], [7.135, 7.7, 14.856], [1.209, 4.502, 21.709], [5.471, 2.756, 21.862], [7.931, 1.089, 23.04], [0.54, 6.498, 21.692], [1.179, 1.097, 17.355], [8.194, 3.078, 14.573], [8.652, 0.299, 17.982], [2.757, 4.505, 23.012], [3.558, 9.807, 23.597], [9.082, 3.914, 21.168], [7.34, 7.349, 20.595], [0.139, 2.7, 21.969], [5.168, 0.875, 18.936], [6.176, 8.238, 22.694], [7.026, 6.077, 23.389], [3.963, 4.409, 21.366], [6.491, 4.475, 21.485], [5.76, 2.771, 19.564], [8.891, 9.61, 23.002], [1.303, 8.447, 22.239], [9.866, 4.083, 19.175], [0.362, 2.472, 19.885], [7.853, 6.314, 16.608], [6.258, 4.571, 18.719], [8.152, 7.711, 22.564], [3.841, 7.832, 18.145], [9.3, 2.759, 23.522], [4.429, 0.286, 14.348], [1.626, 2.835, 23.574], [1.727, 6.261, 23.453], [1.281, 0.843, 22.034], [0.765, 7.972, 18.551], [9.167, 7.526, 19.301], [1.928, 8.945, 16.201], [5.213, 6.04, 19.769], [10.388, 9.939, 21.44], [4.031, 7.879, 21.49], [3.404, 10.398, 18.76], [5.856, 9.368, 14.334], [6.315, 0.146, 23.78], [5.955, 7.788, 18.921], [2.24, 6.522, 20.272], [3.019, 2.713, 19.566], [2.474, 3.275, 16.197], [2.622, 8.424, 19.686], [1.826, 1.212, 19.161], [5.518, 9.51, 19.96], [8.063, 4.403, 22.887], [9.721, 4.256, 16.971], [6.594, 1.028, 21.475], [1.292, 4.591, 18.354], [7.069, 4.158, 16.811], [6.825, 2.842, 23.37], [9.456, 6.135, 22.9], [3.981, 1.03, 21.526], [4.182, 6.117, 23.411], [1.137, 4.771, 16.248], [2.856, 1.226, 23.173], [9.031, 1.465, 16.147], [8.139, 5.529, 18.652], [9.221, 4.349, 13.721], [9.984, 6.857, 16.536], [8.537, 1.311, 14.429], [2.096, 4.21, 11.673], [8.197, 5.593, 14.545], [3.154, 4.357, 13.379], [4.039, 1.816, 12.144], [4.975, 3.616, 15.371], [2.548, 0.854, 15.991], [6.02, 6.365, 17.366], [9.708, 1.346, 13.177], [4.789, 4.315, 13.768], [7.742, 8.044, 17.918], [9.661, 9.61, 16.698], [7.309, 0.16, 14.577], [4.289, 4.36, 17.864], [8.448, 3.086, 16.648], [0.207, 4.213, 14.546], [6.707, 0.248, 17.866], [3.288, 7.745, 16.426], [0.856, 5.622, 12.475], [0.348, 8.381, 16.876]]}, "structure_after_r2SCAN": {"cell_angstrom": [10.5, 10.5, 29.0], "elements": "O O O Si O O O Si Si Si O O O O Si O O O O O O O O O O Si Si O O O Si Si O Si O O Si O O O Si Si Si O Si O O Si O O O O O O O O Si O Si O O Si Si O Si O Si Si O Si O O O Hf O O Hf O O Hf O O O Hf O O Hf Hf Hf O O Hf Hf O O O Hf Hf O O O O O O O Hf O Hf Hf Hf O O O O O O O Hf O O Hf O O Hf O Hf O O O Hf Hf O Hf O O O O O O O O Hf Hf O O Ge O Ge Sc O O O O Sc O O Ge O O O O Ge O O Ge O Ge", "tags": "10011101101011011000001010011010111000100000101001110010001011000011011122122111111212222111221121222212211112121222111122112111111121211222212111111111111111111111111", "positions_angstrom": [[8.704, 10.024, 11.803], [8.244, 7.063, 5.22], [1.873, 1.411, 7.039], [4.388, 3.527, 16.514], [2.75, 6.587, 15.981], [1.909, 6.191, 10.309], [1.326, 9.439, 7.308], [8.379, 6.0, 11.078], [10.187, 2.811, 9.681], [7.905, 9.722, 8.516], [6.116, 3.636, 12.586], [9.821, 8.393, 6.498], [9.683, 6.915, 10.796], [4.575, 1.998, 17.054], [4.308, 3.884, 6.429], [3.073, 10.07, 12.249], [5.81, 2.942, 10.043], [9.495, 9.501, 8.845], [7.973, 9.884, 5.305], [5.726, 4.216, 5.705], [7.394, 2.097, 5.572], [3.8, 10.243, 7.534], [0.73, 0.23, 11.263], [7.485, 3.846, 7.622], [7.58, 5.78, 9.667], [7.238, 3.66, 6.009], [0.405, 1.994, 6.789], [0.997, 3.123, 10.541], [8.792, 4.682, 11.978], [1.698, 5.361, 7.775], [7.13, 10.168, 11.41], [2.68, 9.256, 8.156], [3.634, 4.177, 10.464], [1.9, 9.646, 11.241], [9.257, 1.781, 10.549], [7.784, 0.582, 7.635], [1.443, 4.853, 6.245], [3.001, 4.612, 5.734], [6.774, 1.222, 11.699], [8.394, 4.509, 5.23], [8.338, 4.94, 8.48], [3.43, 1.327, 7.429], [1.965, 6.646, 8.714], [0.536, 7.417, 8.772], [7.304, 6.77, 13.665], [4.382, 4.26, 8.033], [9.447, 4.219, 9.398], [0.031, 8.687, 7.901], [7.431, 8.528, 7.477], [2.453, 9.559, 9.732], [6.193, 9.331, 12.431], [5.922, 6.029, 13.99], [0.649, 3.451, 6.152], [0.347, 5.81, 5.442], [6.996, 9.751, 9.846], [4.195, 2.248, 6.342], [9.213, 5.822, 5.757], [9.158, 5.789, 7.384], [5.729, 2.439, 11.579], [9.852, 1.128, 5.908], [4.93, 8.634, 15.539], [3.504, 0.897, 13.078], [8.248, 0.815, 6.081], [3.086, 7.684, 8.096], [8.273, 8.459, 6.062], [10.147, 2.132, 8.184], [0.706, 6.822, 11.299], [4.385, 3.343, 9.361], [3.798, 1.894, 8.901], [9.773, 0.736, 11.655], [1.277, 8.246, 11.76], [7.475, 6.921, 12.077], [9.633, 1.502, 21.344], [5.709, 10.339, 22.045], [8.89, 2.904, 18.197], [4.435, 3.196, 23.242], [5.908, 6.659, 21.732], [9.521, 10.095, 19.41], [10.011, 8.359, 21.038], [3.385, 5.09, 19.342], [2.296, 1.556, 13.912], [10.513, 6.317, 19.772], [1.624, 10.325, 19.85], [3.329, 8.222, 22.989], [7.389, 8.024, 14.715], [1.541, 4.872, 21.549], [5.802, 3.126, 21.702], [8.262, 1.459, 22.88], [0.871, 6.868, 21.532], [1.502, 1.432, 17.223], [8.571, 3.518, 14.417], [9.014, 0.762, 17.884], [3.088, 4.875, 22.852], [3.89, 10.177, 23.437], [9.425, 4.292, 21.012], [7.639, 7.683, 20.439], [0.47, 3.07, 21.809], [5.528, 1.21, 18.838], [6.508, 8.608, 22.534], [7.357, 6.447, 23.23], [4.295, 4.779, 21.207], [6.823, 4.845, 21.325], [6.096, 3.119, 19.423], [9.223, 9.98, 22.843], [1.634, 8.817, 22.079], [10.209, 4.468, 19.022], [0.694, 2.826, 19.72], [8.189, 6.679, 16.461], [6.621, 4.914, 18.542], [8.484, 8.081, 22.404], [4.094, 8.135, 18.051], [9.631, 3.129, 23.362], [4.491, 0.464, 14.31], [1.958, 3.205, 23.414], [2.059, 6.631, 23.293], [1.613, 1.213, 21.874], [1.094, 8.365, 18.409], [9.478, 7.911, 19.139], [2.23, 9.288, 16.053], [5.515, 6.353, 19.603], [10.72, 10.309, 21.281], [4.362, 8.249, 21.331], [3.747, 10.71, 18.732], [6.108, 9.712, 14.345], [6.646, 0.516, 23.62], [6.262, 8.121, 18.772], [2.565, 6.889, 20.149], [3.35, 3.128, 19.414], [2.818, 3.534, 16.056], [2.899, 8.823, 19.559], [2.195, 1.598, 19.007], [5.909, 9.862, 19.83], [8.395, 4.773, 22.728], [10.048, 4.711, 16.812], [6.926, 1.398, 21.316], [1.648, 4.945, 18.201], [7.396, 4.559, 16.604], [7.156, 3.212, 23.21], [9.787, 6.505, 22.74], [4.312, 1.4, 21.366], [4.514, 6.487, 23.251], [1.507, 5.047, 16.118], [3.188, 1.596, 23.013], [9.304, 1.854, 16.005], [8.463, 5.875, 18.524], [9.724, 4.818, 13.48], [10.241, 7.303, 16.438], [8.727, 1.737, 14.321], [2.204, 4.263, 11.687], [8.674, 6.05, 14.34], [3.428, 4.708, 13.244], [4.244, 1.891, 12.027], [5.269, 3.673, 15.189], [2.806, 1.234, 15.786], [6.344, 6.698, 17.245], [9.909, 1.442, 13.123], [5.063, 4.529, 13.669], [8.03, 8.389, 17.773], [9.977, 10.045, 16.598], [7.419, 0.658, 14.497], [4.647, 4.673, 17.665], [8.803, 3.52, 16.428], [0.568, 4.352, 14.48], [7.073, 0.653, 17.749], [3.557, 8.069, 16.336], [0.688, 5.695, 12.463], [0.641, 8.8, 16.748]]}, "run_times": ["melt and quench of 2 cells with the learned potential PET-MAD, 64 runs (167 atoms): 2,068 to 11,118 s each on 4 vCPUs (AMD EPYC, Intel Xeon).", "r²SCAN relaxation, 128 runs (167 atoms): 99 to 1,210 s each on 16 vCPUs (AMD EPYC, Intel Xeon).", "HSE06 single point, 4 runs (167 atoms): 429 to 736 s each on 16 vCPUs (AMD EPYC)."]}